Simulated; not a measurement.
{"what": "The least recoil energy that knocks Cl off a surface, as in sputtering and in the ion step of plasma atomic layer etching", "surface": "bare Al(110), then modified (added Cl: 1 in the cell, or 1.1 per nm²)", "kick": "It's given to the Cl atom, along the outward normal.", "series": "Other records change the material, its ending, the modifier, its coverage, the kicked atoms or the angle.", "method": "Born–Oppenheimer molecular dynamics in plane-wave PAW DFT, with r²SCAN in VASP, a cutoff of 400 eV and no dipole correction. It has a shifted 2×2 mesh, Gaussian smearing of 0.2 eV, whose free energy it follows, and the PAW files Al and Cl.", "search": "The kicked atoms are given one common velocity, and the rest start still, at 0 K. Velocity Verlet moves them on VASP's forces, with no thermostat and a time step that keeps each move under about 0.1 Å. As bonds stretch, the electrons are solved again from spin-polarised starts, and a lower state is taken. A trial near the threshold then goes back to about where that state became the lower. The energy that it still gains is added to the outward motion of the kicked atoms and their ligands. A trial ends once the leading atom has turned back, or has come clear, with whatever it carries, by 2.5 Å more than the covalent radii's sum and at least 4 Å, or by 0.8 Å less once it's over the whole slab and pulled by under 0.2 eV/Å. One that does neither in 1.6 ps or 700 steps, or that nears the slab's next image, counts as not leaving. One that is clear counts as leaving if it has energy to spare. That is its kinetic energy along the normal, less the binding that remains and the numerical drift of the total energy, of which a hot molecule, or one with atoms that weren't kicked, is charged only its rise's share. The binding comes from the slab and the fragment calculated apart, each neutral and as it stands. Kicks are tried until one that takes it off and one that doesn't lie within 6%. That assumes that a stronger kick never does less, which can fail where the atom runs into others or can take them with it. Where that seemed likely, a weaker kick was tried too.", "limits": "This is one site and one direction, and counts only the first flight. What leaves is taken to be neutral, and the electrons stay in their lowest state that was found. Their total spin is free to change, which a real flight may be too quick for, and would then cost more. There are no vibrations, which would spread the threshold, and no spin–orbit coupling, which would lower it for a heavy open-shell atom. It isn't the ion energy at which sputtering begins, since an ion passes on only part of its energy, and that has to be turned outwards.", "check_against_measurements": "Three thresholds in r²SCAN were checked against electron-beam damage. A threshold's largest part is the energy to free an atom, which was checked by 24 elements' cohesive energies, without zero-point or spin–orbit terms. In r²SCAN those are a mean of 0.36 eV (6%) off, and the differences between elements 0.51 eV (25%), of which 94% have the right sign. The three thresholds meet the marks that were set beforehand, but those differences miss theirs, of 20%, so a comparison between elemental solids is rough. Its bonds to other elements weren't checked.", "slab": "Al₆₄Cl, over 90 Å². The slab was cut from the bulk crystal, with 8 atomic layers. The lowest 3 are held at the bulk's places. The modified layer is the lowest, in r²SCAN+rVV10 in our DFT code, of those that learned potentials proposed after 5,908 trial structures. A plasma leaves a layer that is less ordered, and often thicker. Its lattice is r²SCAN+rVV10's, from our DFT code. Its free atoms were relaxed in r²SCAN in VASP, to a largest force of 0.02 eV/Å.", "threshold_in_r²SCAN": {"eV": 4.84, "between_eV": [4.613, 4.867], "found": "where the spare energy vanishes, by interpolation", "the_Cl_leaves_just_above_it_as": "Cl", "ratio_to_the_frozen_removal_energy": 1.26}, "doubts": ["Some of these results are doubtful; see the notes after them."], "the_kicked_atoms": {"about": "In r²SCAN, before the kick. Bonds are judged by distance, up to 1.25 times the covalent radii's sum, but none is counted between a compound's cations, and only one for an H on a non-metal. Bader's charges scatter by about 0.1 e between like atoms.", "kicked_mass_Da": 35.5, "depth_of_the_Cl_under_the_highest_atom_Å": 0.0, "bonds_to_the_rest_Å": {"Cl–Al": [2.15]}, "Bader_charges_e": {"the_kicked_Cl": -0.83, "mean_of_the_atoms_that_hold_it": {"Al": 0.72}}}, "frozen_removal_energy": {"about": "The energy to take the kicked atoms far away with every atom frozen, theirs and the slab's, as single points on the r²SCAN structure. The slab and the free atoms are each neutral, and each the lowest that a few starting spins led to. The other methods start from r²SCAN's electronic states, and only rVV10 has long-range dispersion. Nothing relaxes, so it's more than a desorption energy.", "eV": {"r²SCAN": 3.83, "r²SCAN+rVV10": 3.91, "PBEsol": 3.97, "RPBE": 3.54}, "the_methods": "agree that it costs energy", "spread_eV": 0.43, "spread_%_of_r²SCAN's": 11.3, "moments_in_r²SCAN_μB": {"free Cl": 1, "the slab that is left": 0.0}}, "trials_in_r²SCAN": [{"kick_eV": 4.613, "outcome": "Cl comes clear, but would fall back", "after_fs": 145, "steps_calculated": 47, "highest_rise_Å": 3.72, "kinetic_energy_along_the_normal_eV": 0.34, "binding_that_remains_eV": 0.78, "spare_eV": -0.42, "gained_by_changes_of_spin_state_eV": 0.01, "drift_of_the_total_energy_%_of_the_kick": -0.4}, {"kick_eV": 4.867, "outcome": "Cl leaves", "after_fs": 111, "steps_calculated": 40, "highest_rise_Å": 3.51, "kinetic_energy_along_the_normal_eV": 0.78, "binding_that_remains_eV": 0.79, "spare_eV": 0.04, "gained_by_changes_of_spin_state_eV": 0.01, "drift_of_the_total_energy_%_of_the_kick": -1.0}, {"kick_eV": 5.661, "outcome": "Cl leaves", "after_fs": 80, "steps_calculated": 37, "highest_rise_Å": 3.29, "kinetic_energy_along_the_normal_eV": 2.06, "binding_that_remains_eV": 0.79, "spare_eV": 1.15, "gained_by_changes_of_spin_state_eV": 0.01, "drift_of_the_total_energy_%_of_the_kick": 2.1}], "the_slowest_flight_that_left": {"about": "In r²SCAN, after the kick of 4.867 eV. The rise, the kinetic energy and the pull are along the normal, for the centre of mass of the kicked atoms with any ligands that hung on them, less any that have broken away. Their moment is that within the PAW spheres, which hold only part of it.", "columns": ["fs", "rise_Å", "kinetic_energy_eV", "the_cell's_potential_energy_eV", "pull_back_eV_per_Å", "moment_μB"], "rows": [[10.24, 0.51, 4.1, 0.74, 2.09, 0.0], [22.39, 1.04, 3.04, 1.66, 1.82, 0.0], [36.6, 1.58, 2.19, 2.39, 1.39, 0.0], [50.4, 2.02, 1.66, 2.91, 1.01, 0.0], [69.62, 2.55, 1.21, 3.45, 0.73, 0.0], [91.81, 3.09, 0.95, 3.83, 0.36, 0.3], [111.29, 3.51, 0.78, 3.97, 0.15, 0.39]], "hardest_pull_eV_per_Å": 2.09, "at_a_rise_of_Å": 0.51, "as_Cl_comes_clear": {"angle_from_the_normal_deg": 0, "kinetic_energy_of_its_sideways_motion_eV": 0.0, "kinetic_energy_of_the_slab_eV": 0.07, "largest_move_of_an_atom_of_the_slab_Å": 0.95}}, "least_energy_of_a_particle_that_could_give_the_kick": {"about": "By the kinematics of one elastic head-on collision, from the r²SCAN threshold. They hold only for one direct hit from behind the atom, as by an electron that has crossed a thin foil, and aren't thresholds for a plasma's ions.", "an_ion_eV": {"He": 13.3, "Ne": 5.24, "Ar": 4.86, "Kr": 5.8, "Xe": 7.23}, "an_electron_keV": 73.0}, "tests_of_the_method": {"The frozen removal energy in r²SCAN on a shifted 3×4 mesh": {"eV": 3.77, "difference_eV": -0.06, "difference_%": -1.6}}, "structure": {"about": "In Å, with atoms counted from 0.", "cell": [[11.281, 0.0, 0.0], [0.0, 7.977, 0.0], [0.0, 0.0, 26.1]], "symbols": ["Al", "Al", "Al", "Al", "Al", "Al", "Al", "Al", "Al", "Al", "Al", "Al", "Al", "Al", "Al", "Al", "Al", "Al", "Al", "Al", "Al", "Al", "Al", "Al", "Al", "Al", "Al", "Al", "Al", "Al", "Al", "Al", "Al", "Al", "Al", "Al", "Al", "Al", "Al", "Al", "Al", "Al", "Al", "Al", "Al", "Al", "Al", "Al", "Al", "Al", "Al", "Al", "Al", "Al", "Al", "Al", "Al", "Al", "Al", "Al", "Al", "Al", "Al", "Al", "Cl"], "positions": [[1.41, 1.994, 2.0], [1.41, 5.983, 2.0], [4.23, 1.994, 2.0], [4.23, 5.983, 2.0], [7.051, 1.994, 2.0], [7.051, 5.983, 2.0], [9.871, 1.994, 2.0], [9.871, 5.983, 2.0], [2.82, 3.988, 3.41], [2.82, 0.0, 3.41], [5.64, 3.988, 3.41], [5.64, 0.0, 3.41], [8.461, 3.988, 3.41], [8.461, 0.0, 3.41], [0.0, 3.988, 3.41], [0.0, 0.0, 3.41], [4.23, 5.983, 4.82], [4.23, 1.994, 4.82], [7.051, 5.983, 4.82], [7.051, 1.994, 4.82], [9.871, 5.983, 4.82], [9.871, 1.994, 4.82], [1.41, 5.983, 4.82], [1.41, 1.994, 4.82], [5.641, 0.0, 6.261], [5.64, 3.988, 6.255], [8.456, 0.0, 6.247], [8.455, 3.988, 6.243], [0.0, 0.0, 6.233], [0.0, 3.988, 6.24], [2.825, 0.0, 6.247], [2.825, 3.988, 6.243], [7.046, 2.003, 7.739], [7.046, 5.974, 7.739], [9.867, 1.989, 7.72], [9.867, 5.988, 7.72], [1.414, 1.989, 7.72], [1.414, 5.988, 7.72], [4.235, 2.003, 7.739], [4.235, 5.974, 7.74], [8.448, 3.988, 9.143], [8.474, 0.0, 9.118], [0.0, 3.988, 9.114], [0.0, 0.0, 9.114], [2.833, 3.988, 9.144], [2.807, 0.0, 9.118], [5.641, 3.989, 9.171], [5.64, 0.0, 9.166], [9.875, 5.978, 10.582], [9.875, 1.999, 10.582], [1.406, 5.978, 10.583], [1.406, 1.999, 10.582], [4.232, 6.013, 10.65], [4.232, 1.964, 10.649], [7.049, 6.013, 10.65], [7.049, 1.964, 10.649], [0.0, 0.001, 11.873], [0.0, 3.988, 11.886], [2.758, 0.0, 11.867], [2.816, 3.988, 11.89], [5.64, 0.0, 12.044], [5.641, 3.988, 11.918], [8.523, 0.0, 11.867], [8.466, 3.988, 11.889], [5.642, 0.003, 14.192]], "held_atoms": [0, 1, 2, 3, 4, 5, 6, 7, 8, 9, 10, 11, 12, 13, 14, 15, 16, 17, 18, 19, 20, 21, 22, 23], "kicked_atoms": [64], "direction_of_the_kick": [0, 0, 1], "moves_of_over_0.2_Å_by_the_end_of_the_trial_at_4.867_eV": {"Al 60": [0.0, 0.0, 0.95], "Cl 64": [0.0, 0.0, 3.51]}}, "notes_on_the_results": {"doubts": ["At 4.613 eV much binding remained where the trajectory stopped, 0.78 eV (17% of the kick). That usually means that the fragment still shares charge with the slab, which r²SCAN exaggerates. Any further loss to the slab is neglected.", "At 4.867 eV much binding remained where the trajectory stopped, 0.79 eV (16% of the kick). That usually means that the fragment still shares charge with the slab, which r²SCAN exaggerates. Any further loss to the slab is neglected."]}, "run_times": ["r²SCAN relaxation in VASP (65 atoms): 505 s on 32 vCPUs (Intel Xeon).", "single point in VASP (r²SCAN), 7 runs (64 to 65 atoms): 119 to 478 s each on 32 vCPUs (AMD EPYC).", "single points of a free atom or molecule in VASP, in several spin states (r²SCAN) (1 atoms): 31 s on 16 vCPUs (AMD EPYC).", "a leg of a r²SCAN trajectory in VASP, 3 runs (65 atoms): 2,451 to 3,675 s each on 32 vCPUs (AMD EPYC, Intel Xeon).", "single points in VASP (r²SCAN, r²SCAN+rVV10, PBEsol, RPBE), 2 runs (64 to 65 atoms): 200 to 235 s each on 32 vCPUs (AMD EPYC, Intel Xeon).", "single points of a free atom or molecule in VASP, in several spin states (r²SCAN, r²SCAN+rVV10, PBEsol, RPBE) (1 atoms): 41 s on 16 vCPUs (AMD EPYC).", "r²SCAN single point in VASP, with Bader's charges by critic2 (65 atoms): 160 s on 32 vCPUs (AMD EPYC)."]}